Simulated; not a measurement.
{"series": "exchange with a surface group, as the face changes (reaction: SnH₄(g) + H* → SnH₃* + H₂(g); crystal: Ge; cover of the other sites: H; at a surface Ge atom)", "what_changes": "the face", "about": "These values are gathered from the members' own records, and the series may have further members that aren't given here. A pair of members is compared in the methods that have both. The methods disagree on it if two put it in opposite orders, each by more than any stated margin, and it's otherwise too close to tell if one is within that margin. Signs are counted likewise. A percentage is null where the mean size is within the margin. Agreement between methods doesn't show that they're right.", "quantities": [{"quantity": "the barrier from the lowest earlier minimum on the surface to the saddle, in eV", "methods_and_checks": ["Plane-wave PAW DFT on slabs in the DFT code, with no zero-point terms. A learned potential proposed the structures, r²SCAN+rVV10 converged them, and any other method is a single point on those. This sort of step hasn't been checked against measurements. Where 17 of our saddles' energies from the gas were set against experiments, mostly for small molecules on silicon and metals, r²SCAN+rVV10 was off by 0.38 eV on average (70% of their mean size), and too low in 16. On the same structures the error was 0.30 eV (55%) in rev-vdW-DF2, 0.28 eV (51%) in RPBE. RPBE has no dispersion term, so can put a state that dispersion binds, as it does a large adsorbed molecule, far too high. The methods' agreement is therefore also counted without it. A value “on a cluster” is a hybrid's on the slab, corrected to the named method on a cluster that is cut from it, and so isn't independent of that hybrid's."], "members": [{"member": "(001)-2×1", "r²SCAN+rVV10": 1.65, "CCSD(T) on a cluster": 2.02, "HSE06-D3(BJ)": 1.7, "rev-vdW-DF2": 1.42, "RPBE": 1.5, "ωB97M-V on a cluster": 2.05}, {"member": "(110)", "note": "Its own record lists a doubt.", "r²SCAN+rVV10": 1.74, "CCSD(T) on a cluster": 2.19, "HSE06-D3(BJ)": 1.79, "rev-vdW-DF2": 1.51, "RPBE": 1.8, "ωB97M-V": 2.35}, {"member": "(111)", "note": "Its own record lists a doubt.", "r²SCAN+rVV10": 1.61, "CCSD(T) on a cluster": 2.0, "HSE06-D3(BJ)": 1.7, "rev-vdW-DF2": 1.37, "RPBE": 1.6, "ωB97M-V on a cluster": 2.18}], "agreement": {"margin": 0.03, "all methods but CCSD(T) on a cluster and RPBE and ωB97M-V on a cluster": {"on_each_member's_sign": {"agree": 3, "disagree": 0}, "on_each_pair's_order": {"agree": 2, "disagree": 0, "too_close_to_tell": 1}}, "all methods": {"on_each_member's_sign": {"agree": 3, "disagree": 0}, "on_each_pair's_order": {"agree": 2, "disagree": 1}}, "HSE06-D3(BJ) against r²SCAN+rVV10": {"on_each_member's_sign": {"agree": 3, "disagree": 0}, "on_each_pair's_order": {"agree": 2, "disagree": 0, "too_close_to_tell": 1}, "mean_difference": 0.0633, "mean_absolute_difference_as_percent_of_the_mean_size": 3.8, "mean_absolute_difference_in_changes_between_members_as_percent_of_their_mean_size": 30.8}, "rev-vdW-DF2 against r²SCAN+rVV10": {"on_each_member's_sign": {"agree": 3, "disagree": 0}, "on_each_pair's_order": {"agree": 3, "disagree": 0}, "mean_difference": -0.233, "mean_absolute_difference_as_percent_of_the_mean_size": 14.0, "mean_absolute_difference_in_changes_between_members_as_percent_of_their_mean_size": 7.7}, "CCSD(T) on a cluster against r²SCAN+rVV10": {"on_each_member's_sign": {"agree": 3, "disagree": 0}, "on_each_pair's_order": {"agree": 2, "disagree": 0, "too_close_to_tell": 1}, "mean_difference": 0.403, "mean_absolute_difference_as_percent_of_the_mean_size": 24.2, "mean_absolute_difference_in_changes_between_members_as_percent_of_their_mean_size": 61.5}, "RPBE against r²SCAN+rVV10": {"on_each_member's_sign": {"agree": 3, "disagree": 0}, "on_each_pair's_order": {"agree": 2, "disagree": 1}, "mean_difference": -0.0333, "mean_absolute_difference_as_percent_of_the_mean_size": 4.4, "mean_absolute_difference_in_changes_between_members_as_percent_of_their_mean_size": 161.5}, "ωB97M-V on a cluster against r²SCAN+rVV10": {"on_each_member's_sign": {"agree": 2, "disagree": 0}, "on_each_pair's_order": {"agree": 0, "disagree": 1}, "mean_difference": 0.485, "mean_absolute_difference_as_percent_of_the_mean_size": 29.8, "mean_absolute_difference_in_changes_between_members_as_percent_of_their_mean_size": 425.0}}}, {"quantity": "the largest rise on the whole way from the reactants to the products, any desorption included, in eV", "methods_and_checks": ["Plane-wave PAW DFT on slabs in the DFT code, with no zero-point terms. A learned potential proposed the structures, r²SCAN+rVV10 converged them, and any other method is a single point on those. This sort of step hasn't been checked against measurements. Where 17 of our saddles' energies from the gas were set against experiments, mostly for small molecules on silicon and metals, r²SCAN+rVV10 was off by 0.38 eV on average (70% of their mean size), and too low in 16. On the same structures the error was 0.30 eV (55%) in rev-vdW-DF2, 0.28 eV (51%) in RPBE. RPBE has no dispersion term, so can put a state that dispersion binds, as it does a large adsorbed molecule, far too high. The methods' agreement is therefore also counted without it. A value “on a cluster” is a hybrid's on the slab, corrected to the named method on a cluster that is cut from it, and so isn't independent of that hybrid's."], "members": [{"member": "(001)-2×1", "r²SCAN+rVV10": 1.65, "CCSD(T) on a cluster": 2.02, "HSE06-D3(BJ)": 1.7, "rev-vdW-DF2": 1.42, "RPBE": 1.71, "ωB97M-V on a cluster": 2.05}, {"member": "(110)", "note": "Its own record lists a doubt.", "r²SCAN+rVV10": 1.74, "CCSD(T) on a cluster": 2.19, "HSE06-D3(BJ)": 1.79, "rev-vdW-DF2": 1.51, "RPBE": 1.89, "ωB97M-V": 2.35}, {"member": "(111)", "note": "Its own record lists a doubt.", "r²SCAN+rVV10": 1.61, "CCSD(T) on a cluster": 2.0, "HSE06-D3(BJ)": 1.7, "rev-vdW-DF2": 1.37, "RPBE": 1.71, "ωB97M-V on a cluster": 2.18}], "agreement": {"margin": 0.03, "all methods but CCSD(T) on a cluster and RPBE and ωB97M-V on a cluster": {"on_each_member's_sign": {"agree": 3, "disagree": 0}, "on_each_pair's_order": {"agree": 2, "disagree": 0, "too_close_to_tell": 1}}, "all methods": {"on_each_member's_sign": {"agree": 3, "disagree": 0}, "on_each_pair's_order": {"agree": 2, "disagree": 1}}, "HSE06-D3(BJ) against r²SCAN+rVV10": {"on_each_member's_sign": {"agree": 3, "disagree": 0}, "on_each_pair's_order": {"agree": 2, "disagree": 0, "too_close_to_tell": 1}, "mean_difference": 0.0633, "mean_absolute_difference_as_percent_of_the_mean_size": 3.8, "mean_absolute_difference_in_changes_between_members_as_percent_of_their_mean_size": 30.8}, "rev-vdW-DF2 against r²SCAN+rVV10": {"on_each_member's_sign": {"agree": 3, "disagree": 0}, "on_each_pair's_order": {"agree": 3, "disagree": 0}, "mean_difference": -0.233, "mean_absolute_difference_as_percent_of_the_mean_size": 14.0, "mean_absolute_difference_in_changes_between_members_as_percent_of_their_mean_size": 7.7}, "CCSD(T) on a cluster against r²SCAN+rVV10": {"on_each_member's_sign": {"agree": 3, "disagree": 0}, "on_each_pair's_order": {"agree": 2, "disagree": 0, "too_close_to_tell": 1}, "mean_difference": 0.403, "mean_absolute_difference_as_percent_of_the_mean_size": 24.2, "mean_absolute_difference_in_changes_between_members_as_percent_of_their_mean_size": 61.5}, "RPBE against r²SCAN+rVV10": {"on_each_member's_sign": {"agree": 3, "disagree": 0}, "on_each_pair's_order": {"agree": 2, "disagree": 0, "too_close_to_tell": 1}, "mean_difference": 0.103, "mean_absolute_difference_as_percent_of_the_mean_size": 6.2, "mean_absolute_difference_in_changes_between_members_as_percent_of_their_mean_size": 69.2}, "ωB97M-V on a cluster against r²SCAN+rVV10": {"on_each_member's_sign": {"agree": 2, "disagree": 0}, "on_each_pair's_order": {"agree": 0, "disagree": 1}, "mean_difference": 0.485, "mean_absolute_difference_as_percent_of_the_mean_size": 29.8, "mean_absolute_difference_in_changes_between_members_as_percent_of_their_mean_size": 425.0}}}, {"quantity": "the saddle's energy from the gas, in eV", "methods_and_checks": ["Plane-wave PAW DFT on slabs in the DFT code, with no zero-point terms. A learned potential proposed the structures, r²SCAN+rVV10 converged them, and any other method is a single point on those. This sort of step hasn't been checked against measurements. Where 17 of our saddles' energies from the gas were set against experiments, mostly for small molecules on silicon and metals, r²SCAN+rVV10 was off by 0.38 eV on average (70% of their mean size), and too low in 16. On the same structures the error was 0.30 eV (55%) in rev-vdW-DF2, 0.28 eV (51%) in RPBE. RPBE has no dispersion term, so can put a state that dispersion binds, as it does a large adsorbed molecule, far too high. The methods' agreement is therefore also counted without it. A value “on a cluster” is a hybrid's on the slab, corrected to the named method on a cluster that is cut from it, and so isn't independent of that hybrid's."], "members": [{"member": "(001)-2×1", "r²SCAN+rVV10": 1.41, "CCSD(T) on a cluster": 1.67, "HSE06-D3(BJ)": 1.32, "rev-vdW-DF2": 1.21, "RPBE": 1.71, "ωB97M-V on a cluster": 1.69}, {"member": "(110)", "note": "Its own record lists a doubt.", "r²SCAN+rVV10": 1.56, "CCSD(T) on a cluster": 1.97, "HSE06-D3(BJ)": 1.53, "rev-vdW-DF2": 1.35, "RPBE": 1.89, "ωB97M-V": 2.13}, {"member": "(111)", "note": "Its own record lists a doubt.", "r²SCAN+rVV10": 1.46, "CCSD(T) on a cluster": 1.75, "HSE06-D3(BJ)": 1.43, "rev-vdW-DF2": 1.22, "RPBE": 1.71, "ωB97M-V on a cluster": 1.93}], "agreement": {"margin": 0.03, "all methods but CCSD(T) on a cluster and RPBE and ωB97M-V on a cluster": {"on_each_member's_sign": {"agree": 3, "disagree": 0}, "on_each_pair's_order": {"agree": 2, "disagree": 0, "too_close_to_tell": 1}}, "all methods": {"on_each_member's_sign": {"agree": 3, "disagree": 0}, "on_each_pair's_order": {"agree": 2, "disagree": 0, "too_close_to_tell": 1}}, "HSE06-D3(BJ) against r²SCAN+rVV10": {"on_each_member's_sign": {"agree": 3, "disagree": 0}, "on_each_pair's_order": {"agree": 3, "disagree": 0}, "mean_difference": -0.05, "mean_absolute_difference_as_percent_of_the_mean_size": 3.4, "mean_absolute_difference_in_changes_between_members_as_percent_of_their_mean_size": 40.0}, "rev-vdW-DF2 against r²SCAN+rVV10": {"on_each_member's_sign": {"agree": 3, "disagree": 0}, "on_each_pair's_order": {"agree": 2, "disagree": 0, "too_close_to_tell": 1}, "mean_difference": -0.217, "mean_absolute_difference_as_percent_of_the_mean_size": 14.7, "mean_absolute_difference_in_changes_between_members_as_percent_of_their_mean_size": 26.7}, "CCSD(T) on a cluster against r²SCAN+rVV10": {"on_each_member's_sign": {"agree": 3, "disagree": 0}, "on_each_pair's_order": {"agree": 3, "disagree": 0}, "mean_difference": 0.32, "mean_absolute_difference_as_percent_of_the_mean_size": 21.7, "mean_absolute_difference_in_changes_between_members_as_percent_of_their_mean_size": 100.0}, "RPBE against r²SCAN+rVV10": {"on_each_member's_sign": {"agree": 3, "disagree": 0}, "on_each_pair's_order": {"agree": 2, "disagree": 0, "too_close_to_tell": 1}, "mean_difference": 0.293, "mean_absolute_difference_as_percent_of_the_mean_size": 19.9, "mean_absolute_difference_in_changes_between_members_as_percent_of_their_mean_size": 53.3}, "ωB97M-V on a cluster against r²SCAN+rVV10": {"on_each_member's_sign": {"agree": 2, "disagree": 0}, "on_each_pair's_order": {"agree": 1, "disagree": 0}, "mean_difference": 0.375, "mean_absolute_difference_as_percent_of_the_mean_size": 26.1, "mean_absolute_difference_in_changes_between_members_as_percent_of_their_mean_size": 380.0}}}, {"quantity": "the adsorption energy, in eV", "methods_and_checks": ["Plane-wave PAW DFT on slabs in the DFT code, with no zero-point terms. A learned potential proposed the structures, r²SCAN+rVV10 converged them, and any other method is a single point on those. This sort of step hasn't been checked against measurements. Where 17 of our saddles' energies from the gas were set against experiments, mostly for small molecules on silicon and metals, r²SCAN+rVV10 was off by 0.38 eV on average (70% of their mean size), and too low in 16. On the same structures the error was 0.30 eV (55%) in rev-vdW-DF2, 0.28 eV (51%) in RPBE. RPBE has no dispersion term, so can put a state that dispersion binds, as it does a large adsorbed molecule, far too high. The methods' agreement is therefore also counted without it. A value “on a cluster” is a hybrid's on the slab, corrected to the named method on a cluster that is cut from it, and so isn't independent of that hybrid's."], "members": [{"member": "(001)-2×1", "r²SCAN+rVV10": -0.25, "CCSD(T) on a cluster": -0.35, "HSE06-D3(BJ)": -0.39, "rev-vdW-DF2": -0.21, "RPBE": 0.21, "ωB97M-V on a cluster": -0.36}, {"member": "(110)", "note": "Its own record lists a doubt.", "r²SCAN+rVV10": -0.18, "CCSD(T) on a cluster": -0.23, "HSE06-D3(BJ)": -0.27, "rev-vdW-DF2": -0.17, "RPBE": 0.09, "ωB97M-V": -0.23}, {"member": "(111)", "note": "Its own record lists a doubt.", "r²SCAN+rVV10": -0.15, "CCSD(T) on a cluster": -0.25, "HSE06-D3(BJ)": -0.27, "rev-vdW-DF2": -0.15, "RPBE": 0.11, "ωB97M-V on a cluster": -0.24}], "agreement": {"margin": 0.03, "all methods but CCSD(T) on a cluster and RPBE and ωB97M-V on a cluster": {"on_each_member's_sign": {"agree": 3, "disagree": 0}, "on_each_pair's_order": {"agree": 2, "disagree": 0, "too_close_to_tell": 1}}, "all methods": {"on_each_member's_sign": {"agree": 0, "disagree": 3}, "on_each_pair's_order": {"agree": 0, "disagree": 2, "too_close_to_tell": 1}}, "HSE06-D3(BJ) against r²SCAN+rVV10": {"on_each_member's_sign": {"agree": 3, "disagree": 0}, "on_each_pair's_order": {"agree": 2, "disagree": 0, "too_close_to_tell": 1}, "mean_difference": -0.117, "mean_absolute_difference_as_percent_of_the_mean_size": 60.3, "mean_absolute_difference_in_changes_between_members_as_percent_of_their_mean_size": 50.0}, "rev-vdW-DF2 against r²SCAN+rVV10": {"on_each_member's_sign": {"agree": 3, "disagree": 0}, "on_each_pair's_order": {"agree": 2, "disagree": 0, "too_close_to_tell": 1}, "mean_difference": 0.0167, "mean_absolute_difference_as_percent_of_the_mean_size": 8.6, "mean_absolute_difference_in_changes_between_members_as_percent_of_their_mean_size": 40.0}, "CCSD(T) on a cluster against r²SCAN+rVV10": {"on_each_member's_sign": {"agree": 3, "disagree": 0}, "on_each_pair's_order": {"agree": 2, "disagree": 0, "too_close_to_tell": 1}, "mean_difference": -0.0833, "mean_absolute_difference_as_percent_of_the_mean_size": 43.1, "mean_absolute_difference_in_changes_between_members_as_percent_of_their_mean_size": 50.0}, "RPBE against r²SCAN+rVV10": {"on_each_member's_sign": {"agree": 0, "disagree": 3}, "on_each_pair's_order": {"agree": 0, "disagree": 2, "too_close_to_tell": 1}, "mean_difference": 0.33, "mean_absolute_difference_as_percent_of_the_mean_size": 170.7, "mean_absolute_difference_in_changes_between_members_as_percent_of_their_mean_size": 200.0}, "ωB97M-V on a cluster against r²SCAN+rVV10": {"on_each_member's_sign": {"agree": 2, "disagree": 0}, "on_each_pair's_order": {"agree": 1, "disagree": 0}, "mean_difference": -0.1, "mean_absolute_difference_as_percent_of_the_mean_size": 50.0, "mean_absolute_difference_in_changes_between_members_as_percent_of_their_mean_size": 20.0}}}, {"quantity": "the reaction energy, in eV", "methods_and_checks": ["Plane-wave PAW DFT on slabs in the DFT code, with no zero-point terms. A learned potential proposed the structures, r²SCAN+rVV10 converged them, and any other method is a single point on those. This sort of step hasn't been checked against measurements. Where 17 of our saddles' energies from the gas were set against experiments, mostly for small molecules on silicon and metals, r²SCAN+rVV10 was off by 0.38 eV on average (70% of their mean size), and too low in 16. On the same structures the error was 0.30 eV (55%) in rev-vdW-DF2, 0.28 eV (51%) in RPBE. RPBE has no dispersion term, so can put a state that dispersion binds, as it does a large adsorbed molecule, far too high. The methods' agreement is therefore also counted without it. A value “on a cluster” is a hybrid's on the slab, corrected to the named method on a cluster that is cut from it, and so isn't independent of that hybrid's."], "members": [{"member": "(001)-2×1", "r²SCAN+rVV10": -0.66, "CCSD(T) on a cluster": -0.76, "HSE06-D3(BJ)": -0.78, "rev-vdW-DF2": -0.69, "RPBE": -0.42, "ωB97M-V on a cluster": -0.68}, {"member": "(110)", "note": "Its own record lists a doubt.", "r²SCAN+rVV10": -0.61, "HSE06-D3(BJ)": -0.74, "rev-vdW-DF2": -0.63, "RPBE": -0.26, "ωB97M-V": -0.58}, {"member": "(111)", "note": "Its own record lists a doubt.", "r²SCAN+rVV10": -0.67, "HSE06-D3(BJ)": -0.8, "rev-vdW-DF2": -0.7, "RPBE": -0.4}], "agreement": {"margin": 0.03, "all methods but CCSD(T) on a cluster and RPBE and ωB97M-V on a cluster": {"on_each_member's_sign": {"agree": 3, "disagree": 0}, "on_each_pair's_order": {"agree": 2, "disagree": 0, "too_close_to_tell": 1}}, "all methods": {"on_each_member's_sign": {"agree": 3, "disagree": 0}, "on_each_pair's_order": {"agree": 2, "disagree": 0, "too_close_to_tell": 1}}, "HSE06-D3(BJ) against r²SCAN+rVV10": {"on_each_member's_sign": {"agree": 3, "disagree": 0}, "on_each_pair's_order": {"agree": 2, "disagree": 0, "too_close_to_tell": 1}, "mean_difference": -0.127, "mean_absolute_difference_as_percent_of_the_mean_size": 19.6, "mean_absolute_difference_in_changes_between_members_as_percent_of_their_mean_size": 16.7}, "rev-vdW-DF2 against r²SCAN+rVV10": {"on_each_member's_sign": {"agree": 3, "disagree": 0}, "on_each_pair's_order": {"agree": 2, "disagree": 0, "too_close_to_tell": 1}, "mean_difference": -0.0267, "mean_absolute_difference_as_percent_of_the_mean_size": 4.1, "mean_absolute_difference_in_changes_between_members_as_percent_of_their_mean_size": 16.7}, "RPBE against r²SCAN+rVV10": {"on_each_member's_sign": {"agree": 3, "disagree": 0}, "on_each_pair's_order": {"agree": 2, "disagree": 0, "too_close_to_tell": 1}, "mean_difference": 0.287, "mean_absolute_difference_as_percent_of_the_mean_size": 44.3, "mean_absolute_difference_in_changes_between_members_as_percent_of_their_mean_size": 183.3}}}]}